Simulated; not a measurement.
{"formula": "C6H12MgO14P2", "space_group": "P-1", "property": "electronic permittivity and Born charges", "method": {"name": "HSE06 perturbation theory, with the ions held, on the structure from r²SCAN+rVV10", "program": "dft", "known_error": "In our tests of HSE06 on 19 crystals without moments, the electronic permittivity was typically 2% from the measured one, and at worst 35% too low, but no tested crystal was molecular or hydrogen-bonded."}, "notes": ["The indices and the reflectance, at normal incidence, hold well below the gap and above the vibrations, and the polarisability is by Clausius and Mossotti's relation. A single permittivity is a mean over directions, and the single index and the reflectance follow from the mean electronic permittivity. The principal indices are listed lowest first, and the birefringence is their spread.", "Tensors have x along a and y in the plane of a and b, and a Born tensor is that of the atom at its site's listed position, with a row for each direction of the field. An element's sites are numbered in the structure's order.", "The structure's stability wasn't tested in HSE06.", "The remaining notes are on the crystal's structure and ground state.", "The gap in r²SCAN+rVV10 is typically 20 to 30% too narrow, by our tests."], "structure": {"cell": {"a": 5.046, "b": 5.302, "c": 11.8, "alpha": 87.04, "beta": 88.69, "gamma": 86.47}, "sites": [["Mg", "1a", 0, 0, 0], ["H", "2i", 0.0604, 0.9954, 0.4005], ["H", "2i", 0.2127, 0.1545, 0.7996], ["H", "2i", 0.3022, 0.0626, 0.2839], ["H", "2i", 0.3783, 0.7563, 0.8361], ["H", "2i", 0.4515, 0.3053, 0.5551], ["H", "2i", 0.4408, 0.1263, 0.8883], ["C", "2i", -0.0195, 0.6417, 0.6744], ["C", "2i", 0.1358, 0.1261, 0.3364], ["C", "2i", 0.209, 0.5689, 0.5989], ["P", "2i", 0.2663, 0.4928, 0.1354], ["O", "2i", 0.0879, 0.5482, 0.2494], ["O", "2i", 0.1576, 0.2845, 0.0755], ["O", "2i", 0.2747, 0.7527, 0.0784], ["O", "2i", 0.2794, 0.0471, 0.8632], ["O", "2i", 0.2979, 0.3313, 0.6106], ["O", "2i", 0.3009, 0.7243, 0.5302], ["O", "2i", 0.4486, 0.5823, 0.8188]], "relaxed_in": "r²SCAN+rVV10", "starting_structure": "a measured one from the Crystallography Open Database"}, "values": {"electronic_permittivity": 2.47, "refractive_index": 1.57, "principal_refractive_indices": [1.474, 1.597, 1.638], "birefringence": 0.164, "reflectance_below_the_gap": 0.049, "electronic_polarisability_Å3_per_formula_unit": 24.7, "electronic_permittivity_tensor": [[2.41, -0.13, -0.17], [-0.13, 2.62, -0.08], [-0.17, -0.08, 2.38]], "born_charges_e": [{"site": "Mg", "mean": 2.29, "tensor": [[2.13, 0.11, -0.15], [-0.06, 2.48, -0.02], [0.29, 0.08, 2.26]]}, {"site": "H1", "mean": 0.2, "tensor": [[0.14, -0.01, 0.07], [0, 0.26, -0.04], [0.07, -0.04, 0.19]]}, {"site": "H2", "mean": 0.53, "tensor": [[0.5, -0.11, 0.09], [-0.11, 0.59, -0.11], [0.09, -0.06, 0.51]]}, {"site": "H3", "mean": 0.14, "tensor": [[0.12, 0.03, 0.07], [0.03, 0.18, 0.01], [0.06, -0.01, 0.12]]}, {"site": "H4", "mean": 0.74, "tensor": [[0.57, -0.44, -0.11], [-0.31, 1.26, 0.18], [-0.03, 0.12, 0.39]]}, {"site": "H5", "mean": 0.83, "tensor": [[1.16, -0.16, -0.58], [-0.3, 0.41, 0.24], [-0.64, 0.15, 0.91]]}, {"site": "H6", "mean": 0.7, "tensor": [[1.07, 0.33, 0.17], [0.5, 0.63, 0.19], [0.1, 0.1, 0.4]]}, {"site": "C1", "mean": 0.41, "tensor": [[-0.11, 0.47, -0.07], [0.52, 0.64, -0.9], [-0.16, -1.0, 0.69]]}, {"site": "C2", "mean": -0.23, "tensor": [[-0.14, -0.21, -0.02], [-0.01, -0.27, -0.02], [-0.12, 0.27, -0.27]]}, {"site": "C3", "mean": 1.71, "tensor": [[1.53, -0.38, -0.74], [-0.7, 2.18, 0.07], [-0.7, -0.34, 1.42]]}, {"site": "P", "mean": 3.3, "tensor": [[3.24, 0.13, -0.35], [0.22, 3.22, -0.6], [-0.27, 0.08, 3.45]]}, {"site": "O1", "mean": -1.41, "tensor": [[-0.99, 0.06, 0.71], [-0.33, -1.31, 0.78], [0.8, 0.41, -1.93]]}, {"site": "O2", "mean": -1.46, "tensor": [[-1.28, -0.4, -0.11], [-0.35, -1.63, -0.29], [-0.29, -0.52, -1.46]]}, {"site": "O3", "mean": -1.6, "tensor": [[-1.43, -0.2, 0.04], [-0.19, -2.07, 0.45], [-0.09, 0.46, -1.32]]}, {"site": "O4", "mean": -1.17, "tensor": [[-1.29, 0.06, 0.02], [-0.08, -1.31, -0.15], [-0.02, -0.11, -0.92]]}, {"site": "O5", "mean": -1.22, "tensor": [[-1.1, 0.48, 0.36], [0.64, -1.68, -0.13], [0.39, 0.05, -0.87]]}, {"site": "O6", "mean": -1.27, "tensor": [[-1.32, -0.13, 0.73], [0.06, -1.0, 0.24], [0.79, 0.4, -1.49]]}, {"site": "O7", "mean": -1.34, "tensor": [[-1.73, 0.43, -0.22], [0.44, -1.33, 0.1], [-0.15, 0, -0.96]]}]}, "ground_state": {"method": "r²SCAN+rVV10", "program": "dft", "energy_above_hull_meV_per_atom": 132, "magnetic_order": "none"}, "notes_on_the_results": {"notes": ["The remaining notes are on the crystal's structure and ground state.", "Its volume ends 6% smaller than in the measured structure from which it began. The calculation leaves out thermal and zero-point expansion."]}, "run_times": {"this_property": ["HSE06 single point (35 atoms, 8 k-points): 34 s on 16 vCPUs (Intel Xeon).", "HSE06 DFPT permittivity and Born charges with their ground state (35 atoms, 8 k-points, further k-points of its own for the field's response): 2.4 min on 16 vCPUs (Intel Xeon).", "Together these used 47 vCPU-minutes."]}}